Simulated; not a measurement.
{"formula": "LaPd3", "space_group": "Pm-3m", "property": "relaxed structure and ground state", "method": {"name": "PBEsol", "program": "VASP 6.6.1", "in_general": "The crystal is relaxed with density functional theory in VASP, a plane-wave PAW code, using PBEsol, a GGA functional, with spin. DFT starts from a learned potential's guess (PET-MAD or PET-OMat) where that lies near the starting structure, and from the starting structure too where the guess goes far. A few collinear magnetic orders are tried wherever a moment survives, and the relaxation keeps the starting symmetry unless such an order lowers it. All this is at 0 K, for perfectly ordered crystals, without zero-point energy, spin–orbit coupling, a Hubbard U or long-range dispersion forces. VASP gives the energies, forces and stresses, and our own optimiser moves the atoms and the cell, with the stress corrected for the finite cutoff."}, "values": {"volume_Å3_per_atom": 17.87, "density_g_per_cm3": 10.64, "formation_energy_eV_per_atom": -0.791, "band_gap_eV": 0.0, "magnetic_order": "none"}, "structure": {"cell": {"a": 4.15}, "sites": [["La", "1a", 0, 0, 0], ["Pd", "3c", 0, 0.5, 0.5]], "relaxed_in": "PBEsol", "starting_structure": "a measured one from the Crystallography Open Database", "before_relaxation": {"space_group": "Pm-3m", "cell": {"a": 4.228}, "sites": [["La", "1a", 0, 0, 0], ["Pd", "3c", 0, 0.5, 0.5]]}}, "measured": ["Measured at an unlisted temperature: a = 4.228 Å (Croft and Levine, Journal of Applied Physics 53, 2122, 1982; COD 1523422). The relaxed volume is 5.4% smaller."], "notes_on_the_results": {"notes": ["Relaxed LaPd₃: space group Pm-3m, 4 atoms in the primitive cell, 17.87 Å³ per atom, 10.64 g/cm³", "Neighbours: La has 12 Pd at 2.93 Å [cuboctahedron]. Pd has 4 La at 2.93 Å and 8 Pd at 2.93 Å [cuboctahedron].", "Formation energy: −0.791 eV per atom, from double hcp La (space group P6_3/mmc) and fcc Pd (space group Fm-3m, ferromagnetic in PBEsol, unlike the real metal).", "Magnetism: no moments. No lower state came from starting with parallel spins.", "Band gap (PBEsol): none, so it is a metal. The density of states at the Fermi level, averaged over about 0.1 eV, is 0.23 per eV per atom."]}, "run_times": {"this_calculation": ["VASP, PBEsol single point, 3 runs (4 atoms, light settings): from 15 s (54 k-points, spin-polarised) to 27 s (500 k-points, spin-polarised) on 16 vCPUs, summing to 63 s.", "The learned potential PET-OMat, finite-difference Hessian to precondition DFT's relaxation, 2 runs (4 atoms): 10 to 12 s each on 4 vCPUs (AMD EPYC).", "VASP, PBEsol relaxation, 2 runs (4 atoms, 3 steps): 41 s (256 k-points) and 54 s (1,458 k-points) on 16 vCPUs.", "VASP, PBEsol single point with band energies (4 atoms, 686 k-points, bands at 78 k-points): 24 s on 16 vCPUs (AMD EPYC).", "Together these used 50 vCPU-minutes."]}}